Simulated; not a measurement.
{"formula": "C6H5AsN2S2", "space_group": "P-1", "property": "relaxed structure and formation energy", "method": {"name": "r²SCAN+rVV10", "program": "dft", "known_error": "On molecular and organic crystals with hydrogen in our tests, none with a Hubbard U, it put 14 formation energies 0.1 eV per atom below their measured enthalpies, and made volumes 5% too small, on average. Its competing phases and elements may have used any of our builds. Put on one zero, their energies agreed within 0.13 meV per atom in nine of ten, but about one magnetic run in fifty ended in another state."}, "notes": ["The hull is built from a list of measured and predicted phases of these elements, in the same method. Most of those were relaxed by a learned potential and then loosely by DFT, which in a few left the potential's cell as it was.", "The formation energy leaves out zero-point energy, which matters with so much hydrogen.", "The cohesive energy is relative to free atoms, and not to free molecules.", "An organic compound can lie far above the hull and still keep, since its bonds change only over high barriers.", "The groups are judged by their atoms' distances, and leave out bonds to metals.", "A label such as C1 counts that element's sites, in the structure's order.", "Our list of phases has no other structure of this formula, so none was compared."], "caution": "Some of these results are doubtful; see the notes after them.", "values": {"formation_energy_eV_per_atom": 0.149, "energy_above_hull_meV_per_atom": 341, "cohesive_energy_eV_per_atom": 4.65, "band_gap_eV": 1.5, "gap_is_direct": false, "least_direct_gap_eV": 1.54, "density_g_per_cm3": 2.03, "volume_Å3_per_atom": 12.47, "magnetic_order": "none", "covalent_groups_of_non_metals_per_formula_unit": {"C6H5AsN2S2": 1}, "dimensions_of_bonding": 0, "is_polar": false, "nearest_neighbours_Å": {"C–H": 1.08, "C–C": 1.39, "N–S": 1.55, "As–N": 1.87}, "neighbours": {"C1, C2, C3, C4 and C6": "1 H at 1.08 to 1.09 Å and 2 C at 1.39 Å (C–C–C 120°)", "C5": "2 C at 1.39 Å (120° apart) and 1 As at 1.96 Å", "H1, H2, H3, H4 and H5": "1 C at 1.08 to 1.09 Å", "As": "1 N at 1.87 Å, 1 C at 1.96 Å (N–As–C 96°) and 1 S at 2.34 Å", "N1": "1 S at 1.55 Å and 1 As at 1.87 Å (S–N–As 118°)", "N2": "2 S at 1.56 and 1.67 Å (118° apart)", "S1": "2 N at 1.55 and 1.56 Å (114° apart)", "S2": "1 N at 1.67 Å and 1 As at 2.34 Å (N–S–As 99°)"}, "lowest_mixture_of_other_formulas": [{"formula": "(NH4)2S", "space_group": "Fm-3m", "share_of_atoms": 0.344, "formation_energy_eV_per_atom": -0.377, "structure_is_from": "OQMD"}, {"formula": "C", "share_of_atoms": 0.344}, {"formula": "As2S3", "space_group": "P2_1/c", "share_of_atoms": 0.156, "formation_energy_eV_per_atom": -0.172, "structure_is_from": "the Materials Project"}, {"formula": "C3H6N6", "space_group": "P2_1/c", "share_of_atoms": 0.156, "formation_energy_eV_per_atom": -0.23}], "energy_above_that_mixture_meV_per_atom": 341}, "measured": ["Measured at 93 K: a = 5.046 Å, b = 8.330 Å, c = 10.155 Å, α = 103.43°, β = 91.80° and γ = 93.83° (Inorganic Chemistry, 2010; COD 4315100). The relaxed volume is 3.5% smaller. In the measured cell, the relaxed fractional coordinates put every atom but H within 0.14 Å of its measured place, and every H within 0.28 Å. A measured place of H is often rough, above all where it was found with X-rays, which hardly see H and put it too near the atom that it is bonded to.", "Measured: volume 12.93 Å³/atom (93 K, diffraction)."], "structure": {"cell": {"a": 5.029, "b": 8.313, "c": 9.779, "alpha": 101.22, "beta": 92.08, "gamma": 94.59}, "sites": [["C", "2i", 0.0796, 0.4898, 0.1758], ["C", "2i", 0.0835, 0.7298, 0.3603], ["C", "2i", 0.1313, 0.3448, 0.5822], ["C", "2i", 0.1357, 0.5844, 0.7669], ["C", "2i", 0.1877, 0.6478, 0.2385], ["C", "2i", 0.2418, 0.5014, 0.6466], ["H", "2i", 0.1614, 0.4241, 0.0818], ["H", "2i", 0.1713, 0.8512, 0.4114], ["H", "2i", 0.2112, 0.2807, 0.4872], ["H", "2i", 0.2192, 0.707, 0.816], ["H", "2i", 0.4091, 0.5608, 0.603], ["As", "2i", 0.4696, 0.7472, 0.1397], ["N", "2i", 0.255, 0.8872, 0.0658], ["N", "2i", 0.4335, 0.1088, 0.2831], ["S", "2i", 0.2369, 0.0628, 0.1513], ["S", "2i", 0.3627, 0.0299, 0.6859]], "relaxed_in": "r²SCAN+rVV10", "before_relaxation": {"source": "a measured one from the Crystallography Open Database", "space_group": "P-1", "cell": {"a": 5.046, "b": 8.33, "c": 10.155, "alpha": 103.43, "beta": 91.8, "gamma": 93.83}, "sites": [["C", "2i", 0.0802, 0.4983, 0.1761], ["C", "2i", 0.0958, 0.7418, 0.3613], ["C", "2i", 0.1146, 0.3317, 0.5822], ["C", "2i", 0.1292, 0.5729, 0.7662], ["C", "2i", 0.1923, 0.6561, 0.2389], ["C", "2i", 0.226, 0.4888, 0.6464], ["H", "2i", 0.1471, 0.4395, 0.0937], ["H", "2i", 0.1729, 0.8488, 0.4054], ["H", "2i", 0.1821, 0.2743, 0.4996], ["H", "2i", 0.206, 0.6801, 0.8096], ["H", "2i", 0.3693, 0.5382, 0.6075], ["As", "2i", 0.4746, 0.7492, 0.1434], ["N", "2i", 0.2576, 0.8839, 0.0655], ["N", "2i", 0.4325, 0.1172, 0.2776], ["S", "2i", 0.2408, 0.0632, 0.1473], ["S", "2i", 0.3647, 0.0221, 0.6922]]}}, "notes_on_the_results": {"notes": ["DFT reaches this structure both by itself and after a learned potential has taken the relaxation's first steps. No distortion of lower symmetry was looked for, except any that an order of spins or orbitals brings, so the crystal may be unstable against one.", "The strongest bonds, judged by their lengths, form separate C₆H₅AsN₂S₂ groups, and the shortest contact between those is H–H at 2.33 Å. Between atoms other than H it is C–S at 3.20 Å.", "The formation energy is relative to graphite, H₂ molecules, grey As, N₂ molecules and orthorhombic S₈.", "The relaxed crystal is itself among the listed phases, and the Materials Project or the COD lists a sample in its space group.", "No moments survive from a start with parallel spins.", "The band gap is indirect, from the zone-boundary point k = (0.5, 0, 0) to the zone-boundary point k = (0.5, −0.5, 0). The least direct gap lies at the zone-boundary point k = (0.5, 0, 0). Here k is in the reciprocal axes of the conventional cell.", "In our tests on crystals of molecules, so narrow a gap in r²SCAN+rVV10 was typically 25 to 40% narrower than HSE06's, which may itself be too narrow."]}, "run_times": {"relaxation_and_ground_state": ["The learned potential PET-MAD, first guess at the structure, which DFT may not use (32 atoms): 32 s on 4 vCPUs (AMD EPYC).", "r²SCAN+rVV10 single point, 2 runs (32 atoms, 24 k-points, spin-polarised): 11 s each on 16 vCPUs (AMD EPYC).", "r²SCAN+rVV10 relaxation, 5 runs (32 atoms): from 9 s (24 k-points, 2 steps) to 33 s (24 k-points, 17 steps) on 16 vCPUs (AMD EPYC), summing to 1.8 min.", "r²SCAN+rVV10 single point with band energies, 2 runs (32 atoms, 24 k-points): 13 s (bands at 60 k-points) and 15 s (bands at 115 k-points) on 16 vCPUs (AMD EPYC).", "Together these used 45 vCPU-minutes."]}}